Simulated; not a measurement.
{"formula": "MgCd2O3", "space_group": "P-3m1", "property": "lattice thermal conductivity", "of": {"temperature_K": 300}, "method": {"name": "the phonons' Boltzmann equation with three-phonon, four-phonon and isotope scattering, and wave-like tunnelling between branches, on forces from r²SCAN", "program": "The DFT code, phono3py 4.13 and FourPhonon 1.3, with our own scripts for the force constants", "known_error": "In our test of r²SCAN near 300 K on 44 crystals that are bonded in three dimensions, it lay typically 13% above single crystals' measured values and 50% above polycrystals', and one in ten was off by a factor of 2."}, "notes": ["Mg and Cd are ordered here on sites with like surroundings, over which a real sample may mix them at random. The conductivity is the ordered model's. Scattering by disorder is left out, so the disordered alloy's may be several times lower, above all where it mixes unlike masses.", "The conductivity is a mean over directions, for the perfect lattice as it is at 0 K, whether or not that survives to this temperature.", "The force constants were fitted to the forces in 124 randomly displaced supercells, with Born charges found by perturbation theory with r²SCAN.", "The strongest bonds set the cubic forces' share, which says little of a loosely held atom.", "The carriers' medians are weighted by the heat that each mode carries, and that of the free path needn't be the product of the other two. These medians follow whichever modes still carry the heat, so more scattering can raise them.", "Branches are counted from the lowest at each wavevector.", "The phonons' mesh has 2,023 wavevectors, and a listed mode's share of the heat is that of all its equivalent wavevectors together. The modes nearest Γ also stand for the longer waves that the mesh misses, so their shares, and those of the lowest frequencies, depend on the mesh.", "Tunnelling between branches is in the conductivity, and is left out of the shares of the heat and of the medians.", "Wavevectors q are in the reciprocal axes of the conventional cell.", "The remaining notes are on the crystal's structure and ground state.", "The gap of an oxide of Zn, Cd, In or tetravalent Sn in r²SCAN is often half the real one."], "values": {"conductivity_W_per_m_K": 6.4, "conductivity_by_axis_W_per_m_K": {"a": 6.5, "b": 6.5, "c": 6.0}, "isotopically_pure_conductivity_W_per_m_K": 6.5, "conductivity_in_100_nm_grains_W_per_m_K": 4.7, "conductivity_by_axis_within_one_100_nm_grain_W_per_m_K": {"a": 5.2, "b": 5.2, "c": 3.6}, "frequency_below_which_heat_is_carried_in_100_nm_grains_cm-1": {"50%": 99, "90%": 296}, "percent_of_heat_by_the_lowest_three_branches_in_100_nm_grains": 58, "lattice_thermal_diffusivity_mm2_per_s": 2.1, "isochoric_heat_capacity_MJ_per_m3_K": 2.99, "heat_carriers": {"median_free_path_nm": 17, "median_speed_km_per_s": 2.7, "median_lifetime_ps": 7.2, "percent_of_heat_capacity_that_carries_half_the_heat": 1.6}, "frequency_below_which_heat_is_carried_cm-1": {"50%": 77, "90%": 263}, "percent_of_heat_by_frequency_cm-1": {"0 to 50": 29, "50 to 100": 34, "100 to 150": 18, "150 to 200": 4, "200 to 250": 3, "250 to 300": 4, "300 to 350": 4, "over 350": 2}, "percent_of_heat_by_branch": {"1": 19, "2": 26, "3": 23, "4": 8, "5": 7, "6": 2, "7 to 18": 16}, "modes_that_carry_the_most_heat": [{"branch": 3, "at": "q = (0, 0, 1/7)", "equivalent_wavevectors": 2, "frequency_cm-1": 37, "speed_km_per_s": 6.1, "lifetime_ps": 92, "percent_of_heat": 5.7}, {"branch": 3, "at": "q = (1/17, 0, 0)", "equivalent_wavevectors": 6, "frequency_cm-1": 41, "speed_km_per_s": 5.5, "lifetime_ps": 20, "percent_of_heat": 3.5}, {"branch": 2, "at": "q = (1/17, 0, 1/7)", "equivalent_wavevectors": 6, "frequency_cm-1": 29, "speed_km_per_s": 3.0, "lifetime_ps": 75, "percent_of_heat": 3.2}, {"branch": 1, "at": "q = (1/17, 0, 1/7)", "equivalent_wavevectors": 6, "frequency_cm-1": 28, "speed_km_per_s": 2.9, "lifetime_ps": 76, "percent_of_heat": 2.9}, {"branch": 3, "at": "q = (0, 1/17, 1/7)", "equivalent_wavevectors": 6, "frequency_cm-1": 53, "speed_km_per_s": 5.5, "lifetime_ps": 19, "percent_of_heat": 2.6}, {"branch": 2, "at": "q = (0, 1/17, 2/7)", "equivalent_wavevectors": 6, "frequency_cm-1": 43, "speed_km_per_s": 3.0, "lifetime_ps": 52, "percent_of_heat": 1.7}, {"branch": 2, "at": "q = (0, 1/17, 1/7)", "equivalent_wavevectors": 6, "frequency_cm-1": 29, "speed_km_per_s": 3.1, "lifetime_ps": 37, "percent_of_heat": 1.6}, {"branch": 2, "at": "q = (1/17, 1/17, 0)", "equivalent_wavevectors": 6, "frequency_cm-1": 37, "speed_km_per_s": 2.9, "lifetime_ps": 40, "percent_of_heat": 1.4}], "heat_capacity_weighted_anharmonic_linewidth_percent_of_frequency": 3.5, "cubic_forces_at_classical_thermal_displacements_percent_of_harmonic": 19, "four_phonon_percent_of_heat_carrying_phonons_scattering": 7, "tunnelling_percent_of_conductivity": 7}, "structure": {"cell": {"a": 3.197, "c": 8.001}, "sites": [["Mg", "1a", 0, 0, 0], ["Cd", "2d", "1/3", "2/3", 0.3234], ["O", "1b", 0, 0, 0.5], ["O", "2d", "1/3", "2/3", 0.858]], "relaxed_in": "r²SCAN", "starting_structure": "a calculated one from the Open Quantum Materials Database"}, "ground_state": {"method": "r²SCAN", "program": "dft", "energy_above_hull_meV_per_atom": 52, "magnetic_order": "none"}, "notes_on_the_results": {"notes": ["The conductivity would be 8% higher without four-phonon scattering, and 1% lower in the relaxation-time approximation.", "Our own correction for the longest sound waves, which phono3py's mesh samples poorly, gives 9% of the conductivity.", "The grains' walls are taken to scatter every phonon. The conductivity in grains includes 0.43 W/(m K) of tunnelling, which was calculated again with the walls' scattering added to the modes' widths. The values by axis within one grain include tunnelling.", "Tunnelling isn't calculated again for the mean values without four-phonon scattering and with one isotope of each element, but is held at 0.43 W/(m K).", "By the fitted force constants, the lowest optical mode at Γ is 97 cm⁻¹, moving the atoms mostly perpendicular to c, with 98% of its kinetic energy on Cd; and the lowest mode of the waves that double the cell, at A, is 55 cm⁻¹, moving the atoms mostly perpendicular to c, with 91% of its kinetic energy on Cd. A mode can be low because its atoms are heavy, so these shares needn't show which atom is held most loosely.", "A separate calculation of its harmonic spectrum, by frozen waves, found no imaginary mode at its own wavevectors."]}, "run_times": {"this_property": ["Drawing of randomly displaced supercells: 1 s on 4 vCPUs (Intel Xeon).", "r²SCAN single point, 126 runs: from 7 s (18 atoms, 20 k-points) to 27 s (30 atoms, 20 k-points) on 4 vCPUs (AMD EPYC), summing to 31 min.", "r²SCAN single point, 2 runs (30 atoms, 45 k-points): 12 s each on 16 vCPUs (AMD EPYC).", "r²SCAN DFPT permittivity and Born charges with their ground state (6 atoms, 400 k-points, further k-points of its own for the field's response): 17 s on 16 vCPUs (AMD EPYC).", "phono3py and FourPhonon, phonon Boltzmann transport with three-phonon scattering and randomly sampled four-phonon processes, after a fit of force constants to given forces (6 atoms, 2,023 three-phonon q-points): 2.6 min on 16 vCPUs (AMD EPYC).", "Together these used 2.9 vCPU-hours."]}}